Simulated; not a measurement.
{"formula": "Sr2Bi2O5", "space_group": "Pnma", "property": "relaxed structure and ground state", "method": {"name": "PBE0", "program": "dft", "in_general": "The crystal is relaxed with density functional theory in a plane-wave PAW code, using PBE0, a hybrid functional with a quarter of exact exchange, with spin. DFT starts from a learned potential's guess (PET-MAD or PET-OMat) where that lies near the starting structure, and from the starting structure too where the guess goes far. A few collinear magnetic orders are tried wherever a moment survives, and the relaxation keeps the starting symmetry unless such an order lowers it. All this is at 0 K, for perfectly ordered crystals, without zero-point energy, spin–orbit coupling, a Hubbard U or long-range dispersion forces. Here r²SCAN relaxes each crystal first and searches its magnetic orders. PBE0 then relaxes it again on a coarser k-mesh, and its energy is corrected to the usual mesh by the change that r²SCAN shows between the two. In HSE06, where we tested it, that leaves an error of about 2 meV per atom in an insulator, and up to 20 in a metal. Where both functionals give a crystal no moments and a gap of over 0.15 eV, and r²SCAN shows that the coarser mesh displaces its structure, that is corrected in the same way.", "caveats": ["Here k is in the reciprocal axes of the conventional cell. PBE0 is meant for wide gaps. In our tests, those that it put under 5 eV were 0.5 eV too wide on average, though ZnO's and AgCl's were a little too narrow.", "Spin–orbit coupling, which is left out, may narrow this gap. In our tests on 266 insulators with bismuth, pooled over methods from PBE and r²SCAN to hybrids and G₀W₀, it took 0.45 eV off the gap in the median, and up to 1.7.", "It has also been described in Cmcm. This is the ordered structure in its subgroup Pnma."]}, "values": {"volume_Å3_per_atom": 19.13, "density_g_per_cm3": 6.49, "formation_energy_eV_per_atom": -1.976, "band_gap_eV": 3.94, "least_direct_gap_eV": 4.02, "magnetic_order": "none"}, "structure": {"cell": {"a": 14.553, "b": 6.167, "c": 7.673}, "sites": [["Sr", "4c", 0.0529, 0.25, 0.1236], ["Sr", "4c", 0.0657, 0.25, 0.6267], ["Bi", "4c", 0.3116, 0.25, 0.371], ["Bi", "4c", 0.3186, 0.25, 0.8823], ["O", "4c", 0.2625, 0.25, 0.6286], ["O", "8d", 0.0856, 0.511, 0.3677], ["O", "8d", 0.092, 0.5116, 0.8818]], "relaxed_in": "PBE0", "starting_structure": "a calculated one from the Materials Project", "before_relaxation": {"space_group": "Pnma", "cell": {"a": 14.326, "b": 6.208, "c": 7.675}, "sites": [["Sr", "4c", 0.0527, 0.25, 0.123], ["Sr", "4c", 0.0654, 0.25, 0.6266], ["Bi", "4c", 0.3068, 0.25, 0.3675], ["Bi", "4c", 0.314, 0.25, 0.884], ["O", "4c", 0.2551, 0.25, 0.6278], ["O", "8d", 0.0874, 0.5091, 0.3671], ["O", "8d", 0.0938, 0.5101, 0.882]]}}, "notes_on_the_results": {"notes": ["Relaxed Sr₂Bi₂O₅: space group Pnma, 36 atoms in the primitive cell, 19.13 Å³ per atom, 6.49 g/cm³", "Neighbours: Sr1 has 6 O (4 at 2.52 and 2 at 2.57 Å) [distorted SrO₆ trigonal prism]. Sr2 has 7 O (4 at 2.57, 2 at 2.65 and 1 at 2.86 Å). Bi1 and Bi2 have 3 O at 2.03 to 2.11 Å [BiO₃ trigonal pyramid]. O1 has 2 Bi at 2.10 and 2.11 Å (137° apart) and 1 Sr at 2.86 Å. O2 and O3 have 1 Bi at 2.03 Å and 3 Sr at 2.52 to 2.65 Å. The shortest Sr–Bi distance is 3.51 Å, Bi–Bi 3.62 Å and Sr–Sr 3.82 Å.", "Formation energy: −1.976 eV per atom, from fcc Sr (space group Fm-3m), rhombohedral Bi (space group R-3m) and O₂ molecules.", "Magnetism: no moments.", "r²SCAN had relaxed the crystal to 18.96 Å³ per atom.", "Band gap (PBE0): 3.94 eV, indirect, from Γ to a point near k = (0, 0.27, 0). At their nearest, the two edges' k-points lie 0.28 Å⁻¹ apart. The least direct gap is 4.02 eV, at a point near k = (0, 0.16, 0). Spin–orbit coupling, which is left out, may narrow this gap. In our tests on 266 insulators with bismuth, pooled over methods from PBE and r²SCAN to hybrids and G₀W₀, it took 0.45 eV off the gap in the median, and up to 1.7. On this structure r²SCAN's gap is 2.73 eV, and its least direct gap is 2.78 eV. Here k is in the reciprocal axes of the conventional cell. PBE0 is meant for wide gaps. In our tests, those that it put under 5 eV were 0.5 eV too wide on average, though ZnO's and AgCl's were a little too narrow."]}, "run_times": {"this_calculation": ["The learned potential PET-MAD, first guess at the structure, which DFT may not use (36 atoms): 17 s on 4 vCPUs (Intel Xeon).", "r²SCAN single point, 3 runs (36 atoms): from 14 s to 25 s (both of those: 60 k-points) on 16 vCPUs (AMD EPYC), summing to 55 s.", "r²SCAN single point (36 atoms, 8 k-points): 13 s on 4 vCPUs (AMD EPYC).", "r²SCAN relaxation (36 atoms, 18 k-points, 5 steps): 14 s on 16 vCPUs (AMD EPYC).", "PBE0 relaxation (36 atoms, 8 k-points, 6 steps): 1.9 min on 16 vCPUs (AMD EPYC).", "r²SCAN single point with band energies, 3 runs (36 atoms, 18 k-points): from 9 s (bands at 7 k-points) to 19 s (bands at 36 k-points) on 16 vCPUs (AMD EPYC), summing to 38 s.", "PBE0 single point with band energies (36 atoms, 18 k-points, bands at 2 k-points): 61 s on 32 vCPUs (AMD EPYC).", "Together these used 93 vCPU-minutes."]}}